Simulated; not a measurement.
{"formula": "TlFeF3", "space_group": "Cmmm", "property": "lattice thermal conductivity", "of": {"temperature_K": 300}, "method": {"name": "harmonic phonons by finite displacements in r²SCAN+U", "program": "Our DFT code for the forces and phonopy 4.13 for the interpolation, with our own scripts for the force constants and sums", "known_error": "In our tests of r²SCAN, 11 of 136 crystals with a measured structure had an imaginary mode, and in 7 crystals whose lowest mode was at 20i to 73i cm⁻¹, VASP's lay within 9 cm⁻¹ of it."}, "notes": ["Wavevectors q are in the reciprocal axes of the conventional cell.", "The vibrations are calculated without spin–orbit coupling, which can shift them with such heavy atoms.", "The remaining notes are on the crystal's structure and ground state.", "In our tests on five chlorides and bromides, the gap in r²SCAN with a U was up to 1.5 eV too narrow. We have tested no fluoride, whose gap may be several eV too narrow.", "With spin–orbit coupling a gap in r²SCAN+U is usually too narrow, so it needn't be nearer the real one than the gap without.", "r²SCAN+U can choose the wrong magnetic order, or give one to a crystal that really has none.", "With a U, an order of the d orbitals can distort a crystal far more than it really does."], "caution": "Some of these results are doubtful; see the notes after them.", "structure": {"cell": {"a": 5.764, "b": 5.97, "c": 4.247}, "sites": [["Tl", "2a", 0, 0, 0], ["Fe", "2c", 0.5, 0, 0.5], ["F", "2b", 0.5, 0, 0], ["F", "4f", 0.25, 0.25, 0.5]], "relaxed_in": "r²SCAN+U (U = 2.5 eV on Fe)", "starting_structure": "a calculated one from the Materials Cloud three-dimensional crystals database, as copied in the data set Massive Atomic Diversity"}, "values": {"conductivity_W_per_m_K": null}, "ground_state": {"method": "r²SCAN+U", "program": "our DFT code", "energy_above_hull_meV_per_atom": 0, "magnetic_order": "antiferromagnetic"}, "notes_on_the_results": {"notes": ["No conductivity was calculated, since the Boltzmann equation needs every phonon to be real.", "There are imaginary modes at 4 of the 8 wavevectors that were calculated. The lowest calculated mode is 637i cm⁻¹ at q = (1, 0, 1/2). It has 100% of its kinetic energy on F. F moves furthest. So the crystal, as calculated, would distort at 0 K.", "With a Hubbard U, so large an imaginary mode probably means that the electrons' calculated state is itself unstable, or nearly so, to an order of charges or orbitals that its cell or symmetry leaves out. It then doesn't show that the real crystal distorts. So none of its frequencies counts as a value.", "Its d or f orbitals are ordered, and how its modes split depends on which of their states the search found.", "The remaining notes are on the crystal's structure and ground state.", "The crystal's relaxation began in space group Pm-3m with 5 atoms in the primitive cell, and didn't keep that symmetry."]}, "run_times": {"this_property": ["Our DFT code, r²SCAN+U single point (10 atoms, 128 k-points, spin-polarised): 16 s on 4 vCPUs (AMD EPYC).", "Our DFT code, r²SCAN+U single point, 41 runs (spin-polarised): from 10 s (10 atoms, 128 k-points) to 98 s (20 atoms, 64 k-points) on 16 vCPUs (AMD EPYC), summing to 25 min.", "Our DFT code, PBEsol+U single point, 4 runs (10 atoms, spin-polarised): from 3 s (48 k-points, light settings) to 7 s (4×4×4 k-mesh) on 4 vCPUs (AMD EPYC), summing to 22 s.", "Our DFT code, PBEsol+U search for the lowest filling of the orbitals, 2 runs (10 atoms, 16 k-points, spin-polarised, light settings): 3 to 11 s each on 4 vCPUs (AMD EPYC).", "Our DFT code, PBEsol+U relaxation (10 atoms, 4×4×4 k-mesh, spin-polarised, 6 steps): 8 s on 4 vCPUs (AMD EPYC).", "Our DFT code, PBEsol+U relaxation (10 atoms, 300 k-points, spin-polarised, 2 steps): 8 s on 16 vCPUs (AMD EPYC).", "Our DFT code, PBEsol+U single point with band energies (10 atoms, 300 k-points, bands at 93 k-points, spin-polarised): 8 s on 16 vCPUs (AMD EPYC).", "Our DFT code, PBEsol+U single point with band energies, 2 runs (10 atoms, 300 k-points, spin-polarised): 12 s (bands at 32 k-points) and 14 s (bands at 30 k-points) on 4 vCPUs (AMD EPYC).", "Our DFT code, PBEsol+U DFPT permittivity and Born charges with their ground state (10 atoms, 5×5×5 k-mesh, further k-points of its own for the field's response, spin-polarised): 40 s on 16 vCPUs (AMD EPYC).", "phonopy, phonon spectrum and thermal properties from given force constants (5 atoms): 2 s on 4 vCPUs (AMD EPYC).", "phonopy, phonon density of states from given force constants (5 atoms): 2 s on 4 vCPUs (AMD EPYC).", "Together these used 7.0 vCPU-hours."]}}